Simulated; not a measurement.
{"formula": "IrCuGa4", "space_group": "I4_1/amd", "property": "Bader charges", "method": {"name": "r²SCAN, with Bader's analysis of the density", "program": "our DFT code", "known_error": "In our tests on over 100 crystals, our DFT code's and VASP's mean charges of an element differed by 0.01 e in the median, and by about 0.3 e at most, in perchlorates, where our DFT code's match a calculation with all the electrons."}, "notes": ["A Bader charge is not an oxidation state: in a salt it's usually smaller, and in an alloy it also counts how the atoms share the space.", "Our own script averages the atoms' charges, and gives any maximum of the density on a bond between two like atoms of a non-metal or metalloid to those atoms.", "Electrons between the atoms, as in an electride, count as an atom's unless the density has a maximum there.", "The values leave out spin–orbit coupling."], "values": {"mean_charges_e": {"Ir": -1.37, "Cu": -0.51, "Ga": 0.47}, "mean_basin_volumes_Å3": {"Ir": 23.2, "Cu": 15.3, "Ga": 15.1}}, "structure": {"origin_choice": 2, "cell": {"a": 5.778, "c": 11.828}, "sites": [["Ir", "4a", 0, 0.75, 0.125], ["Cu", "4b", 0, 0.25, 0.375], ["Ga", "16f", 0.2537, 0, 0]], "relaxed_in": "r²SCAN", "starting_structure": "a calculated one from the Alexandria database"}, "ground_state": {"method": "r²SCAN", "program": "our DFT code", "energy_above_hull_meV_per_atom": 39, "magnetic_order": "none"}, "run_times": {"this_property": ["Our DFT code, r²SCAN single point with Bader charges (12 atoms, 432 k-points): 39 s on 4 vCPUs (Intel Xeon)."]}}